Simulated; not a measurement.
{"series": "Capture at the (0/-1) level of defects on a site of W in bulk 2H-WSe₂", "what_changes": "the atom that is put in", "about": "These values are gathered from the members' own records, and the series may have further members that aren't given here. A pair of members is compared in the methods that have both. The methods disagree on it if two put it in opposite orders, each by more than any stated margin, and it's otherwise too close to tell if one is within that margin. Signs are counted likewise. A percentage is null where the mean size is within the margin. Agreement between methods doesn't show that they're right.", "quantities": [{"quantity": "the level above the valence band, in eV", "methods_and_checks": ["DFT, in supercells of 120 to 224 sites, with the screened hybrid HSE06, r²SCAN with 1/ε∞ of exact exchange (DD-r²SCAN), the middle-range hybrid HISS and plain r²SCAN. Each has its own band edges and its own curves, along the line between the two charges' minima. A small v is a vacancy. HSE06's levels passed their lab check, missing 55 measured ones, mostly in Si, Ge and GaN, by 0.13 eV on average (10% of the gap), while HISS's and r²SCAN's failed it. HSE06's differences within a host missed by 0.14 eV, nearly their own mean size, its only three in oxides were about 0.4 eV too shallow, and no gate oxide or silicon nitride was checked."], "members": [{"member": "v_W", "note": "Its own record has further notes.", "HSE06": 0.41, "DD-r²SCAN": 0.43, "HISS": 0.38, "r²SCAN": 0.29}, {"member": "Ti_W", "note": "Its own record has further notes.", "HSE06": 0.16, "DD-r²SCAN": 0.22, "HISS": 0.2, "r²SCAN": 0.12}, {"member": "Re_W", "note": "Its own record has further notes. It's outside the gap in r²SCAN.", "HSE06": 1.39, "DD-r²SCAN": 1.4, "HISS": 1.42, "r²SCAN": 1.17}], "agreement": {"margin": 0.03, "all methods": {"on_each_member's_sign": {"agree": 3, "disagree": 0}, "on_each_pair's_order": {"agree": 3, "disagree": 0}}, "DD-r²SCAN against HSE06": {"on_each_member's_sign": {"agree": 3, "disagree": 0}, "on_each_pair's_order": {"agree": 3, "disagree": 0}, "mean_difference": 0.03, "mean_absolute_difference_as_percent_of_the_mean_size": 4.6, "mean_absolute_difference_in_changes_between_members_as_percent_of_their_mean_size": 4.1}, "HISS against HSE06": {"on_each_member's_sign": {"agree": 3, "disagree": 0}, "on_each_pair's_order": {"agree": 3, "disagree": 0}, "mean_difference": 0.0133, "mean_absolute_difference_as_percent_of_the_mean_size": 5.1, "mean_absolute_difference_in_changes_between_members_as_percent_of_their_mean_size": 5.7}, "r²SCAN against HSE06": {"on_each_member's_sign": {"agree": 3, "disagree": 0}, "on_each_pair's_order": {"agree": 3, "disagree": 0}, "mean_difference": -0.127, "mean_absolute_difference_as_percent_of_the_mean_size": 19.4, "mean_absolute_difference_in_changes_between_members_as_percent_of_their_mean_size": 14.6}}}, {"quantity": "the mean of the two charges' relaxation energies, in eV", "methods_and_checks": ["DFT, in supercells of 120 to 224 sites, with the screened hybrid HSE06, r²SCAN with 1/ε∞ of exact exchange (DD-r²SCAN), the middle-range hybrid HISS and plain r²SCAN. Each has its own band edges and its own curves, along the line between the two charges' minima. A small v is a vacancy. These missed their lab check: 20 in HSE06, mostly in GaN, were too large by 0.17 eV on average (53% of their mean), as an offset and not a factor, though changes within a host were good to 28%."], "members": [{"member": "v_W", "note": "Its own record has further notes.", "HSE06": 0.1, "DD-r²SCAN": 0.08, "HISS": 0.09, "r²SCAN": 0.07}, {"member": "Ti_W", "note": "Its own record has further notes.", "HSE06": 0.02, "DD-r²SCAN": 0.01, "HISS": 0.06, "r²SCAN": 0.01}, {"member": "Re_W", "note": "Its own record has further notes. r²SCAN's rests on an extended curve.", "HSE06": 0.2, "DD-r²SCAN": 0.16, "HISS": 0.23, "r²SCAN": 0.11}], "agreement": {"margin": 0.03, "all methods": {"on_each_member's_sign": {"agree": 2, "disagree": 0, "too_close_to_tell": 1}, "on_each_pair's_order": {"agree": 2, "disagree": 0, "too_close_to_tell": 1}}, "DD-r²SCAN against HSE06": {"on_each_member's_sign": {"agree": 2, "disagree": 0, "too_close_to_tell": 1}, "on_each_pair's_order": {"agree": 3, "disagree": 0}, "mean_difference": -0.0233, "mean_absolute_difference_as_percent_of_the_mean_size": 21.9, "mean_absolute_difference_in_changes_between_members_as_percent_of_their_mean_size": 16.7}, "HISS against HSE06": {"on_each_member's_sign": {"agree": 2, "disagree": 0, "too_close_to_tell": 1}, "on_each_pair's_order": {"agree": 2, "disagree": 0, "too_close_to_tell": 1}, "mean_difference": 0.02, "mean_absolute_difference_as_percent_of_the_mean_size": 25.0, "mean_absolute_difference_in_changes_between_members_as_percent_of_their_mean_size": 27.8}, "r²SCAN against HSE06": {"on_each_member's_sign": {"agree": 2, "disagree": 0, "too_close_to_tell": 1}, "on_each_pair's_order": {"agree": 3, "disagree": 0}, "mean_difference": -0.0433, "mean_absolute_difference_as_percent_of_the_mean_size": 40.6, "mean_absolute_difference_in_changes_between_members_as_percent_of_their_mean_size": 44.4}}}, {"quantity": "the classical barrier to capturing a hole, in eV, where the level is in the gap and the curves give one under 2.5", "methods_and_checks": ["DFT, in supercells of 120 to 224 sites, with the screened hybrid HSE06, r²SCAN with 1/ε∞ of exact exchange (DD-r²SCAN), the middle-range hybrid HISS and plain r²SCAN. Each has its own band edges and its own curves, along the line between the two charges' minima. A small v is a vacancy. These missed their lab check: half of 16 in HSE06 were 0.12 to 2.3 eV where the measured activation energy is under 0.09, so a high one doesn't show that the real capture is slow."], "members": [{"member": "v_W", "note": "Its own record has further notes. HSE06's, DD-r²SCAN's, HISS's and r²SCAN's rest on an extended curve."}, {"member": "Ti_W", "note": "Its own record has further notes. HSE06's and DD-r²SCAN's rest on an extended curve."}, {"member": "Re_W", "note": "Its own record has further notes. HSE06's is over 2.5."}]}]}